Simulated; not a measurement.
{"material": "CaIrSn2", "space_group": "Cmcm (63)", "method": "Plane-wave PAW DFT in our DFT code, on a perfect, fully ordered crystal, which may really be disordered, or stable only at another pressure or temperature. The main method, r²SCAN, relaxed it at 0 K within its space group, and searched its primitive cell for a lower electronic or magnetic state. Its Fermi surface is in r²SCAN, PBEsol, LAK (the meta-GGA of Lebeda, Aschebrock and Kümmel), HSE06 and r²SCAN with spin–orbit coupling, all from that structure and any moments, with no further search. Spin–orbit coupling is left out unless it's named. The interpolated bands were cut into sheets at a row of energies, for a thermal mean at 295 K, and Chambers's formula was summed over the electrons' semiclassical orbits on them, without magnetic breakdown. Except in any section on phonons, the scattering isn't calculated. Every state is assumed to have either the same mean free path λ or the same relaxation time, whose size then cancels from the weak-field Hall coefficient. In r²SCAN with spin–orbit coupling the sheets are the program's coarser ones, since the run with the usual ones failed. The Hall tensors for assumed scattering in r²SCAN with spin–orbit coupling, at 295 K, and any bands' parts of them, come instead from further runs, in which our own code summed the weak-field limit of Chambers's formula over the sheets' triangles, with no orbits. Those sheets were cut at the usual accuracy, though in r²SCAN with spin–orbit coupling without the program's optional refinement.", "definitions": "The Hall tensor R is that of E = (R B) × J, and is negative for electrons. Its mean is a third of its trace. The Hall density is 1/|eR|, from that mean, and counts the carriers only for a single round pocket. ρλ is the resistivity times an equal path, and its mean is that of the mean conductivity. The Hall mobility is the size of the mean R over the mean resistivity, so in an anisotropic metal it mixes directions. It's left out where the anisotropy is extreme, or puts it above the mobility for every choice of axes. The ballistic conductance is per area of the named plane. x lies along a, y in the plane of a and b, and z at right angles to both.", "tests": "Our tests, as shares of a Hall tensor's largest component (or of 0.5e-10 m³/C, if that is more), for assumed scattering: in the main method, finer meshes and sheets moved about 4,000 metals' tensors at 0 K by a median 0.3%, about one in 100 by over 10%, and the worst by 56%. Our own sum over the triangles stands in for the orbits where the usual sheets failed, where ρλ differs over tenfold between directions, or where the tensors at 0 and 295 K lie very far apart. In PBEsol, VASP with BoltzTraP2 repeated 131 cells of up to 8 atoms within a median 2.5% for equal paths and 5% for equal times, though a tenth were over about 20% off, and the worst 73%. The finer settings moved the mean transverse magnetoresistance at 100 T nm by a median 0.3% of itself and up to 20%, where it's over 0.001%. HSE06's k-mesh is twice as coarse as the others', and neither it nor the phonons' meshes were tested.", "lab_check": "Our Hall coefficients missed their lab check, which was fixed beforehand for equal paths. In 15 nonmagnetic compounds at room temperature, two of them silicides and none an aluminide, the main method's differed from the measured ones by a median 59%, with one sign wrong, and 5 of 14 elements' signs were wrong too. For equal times the compounds' differed by 57%, with no sign wrong. With the phonons' own scattering they differed by 39%, with no sign wrong, in the 14 that gave a value. Most of the measurements are of films or were read off figures, and three doubtful ones were left out. Other studies of three of our worst misses, which we looked for only afterwards, differ from those used by up to tenfold and lie nearer to ours, so these figures may overstate our errors up to twofold.", "series": ["Crystals in Cmcm with 2 Ca, 4 Sn and 2 X in the primitive cell: Hall coefficients"], "doubts": ["Some of these results are doubtful; see the notes after them."], "with_the_phonons'_scattering": "Its phonons weren't calculated, so its stability is unchecked too.", "Hall_coefficient_at_295_K_for_assumed_scattering_1e-10_m3_C": {"r²SCAN": {"equal_mean_free_paths": {"field along a": 0.288, "field along b": 8.33, "field along c": 2.74, "mean": 3.79}, "equal_relaxation_times": {"field along a": 4.89, "field along b": 5.43, "field along c": 3.4, "mean": 4.57}}, "PBEsol": {"equal_mean_free_paths": {"field along a": 0.287, "field along b": 7.98, "field along c": 2.81, "mean": 3.69}, "equal_relaxation_times": {"field along a": 4.84, "field along b": 5.35, "field along c": 3.48, "mean": 4.55}}, "LAK": {"equal_mean_free_paths": {"field along a": 0.718, "field along b": 7.75, "field along c": 2.35, "mean": 3.6}, "equal_relaxation_times": {"field along a": 5.66, "field along b": 4.92, "field along c": 3.15, "mean": 4.58}}, "HSE06": {"equal_mean_free_paths": {"field along a": 0.941, "field along b": 7.18, "field along c": 2.4, "mean": 3.51}, "equal_relaxation_times": {"field along a": 5.14, "field along b": 4.86, "field along c": 3.25, "mean": 4.42}}, "r²SCAN with spin–orbit coupling": {"equal_mean_free_paths": {"field along a": 0.055, "field along b": 7.95, "field along c": 2.74, "mean": 3.58}, "equal_relaxation_times": {"field along a": 5.47, "field along b": 6.75, "field along c": 3.72, "mean": 5.31}}}, "its_mean_for_equal_paths": {"sign": "All 5 methods with a value have it positive, though they share that assumption.", "range_across_methods_1e-10_m3_C": 0.28, "as_percent_of_their_mean_size": 7.7}, "from_that_mean": {"r²SCAN": {"sign": "as of holes", "Hall_density_1e22_per_cm3": 1.65, "Hall_density_per_atom": 0.367, "Hall_mobility_for_each_nm_of_path_cm2_V_s": 1.87}, "PBEsol": {"sign": "as of holes", "Hall_density_1e22_per_cm3": 1.69, "Hall_density_per_atom": 0.376, "Hall_mobility_for_each_nm_of_path_cm2_V_s": 1.85}, "LAK": {"sign": "as of holes", "Hall_density_1e22_per_cm3": 1.73, "Hall_density_per_atom": 0.385, "Hall_mobility_for_each_nm_of_path_cm2_V_s": 1.74}, "HSE06": {"sign": "as of holes", "Hall_density_1e22_per_cm3": 1.78, "Hall_density_per_atom": 0.396, "Hall_mobility_for_each_nm_of_path_cm2_V_s": 1.75}, "r²SCAN with spin–orbit coupling": {"sign": "as of holes", "Hall_density_1e22_per_cm3": 1.74, "Hall_density_per_atom": 0.387, "Hall_mobility_for_each_nm_of_path_cm2_V_s": 1.7}}, "by_band_in_r²SCAN_for_equal_paths": {"about": "The bands near the Fermi level, upwards in energy, but for those with next to no part. Two that a screw axis sticks together on a face of the zone count as one.", "bands": [{"percent_of_the_conductivity": 22.6, "part_of_the_mean_Hall_coefficient_1e-10_m3_C": 4.14}, {"percent_of_the_conductivity": 77.4, "part_of_the_mean_Hall_coefficient_1e-10_m3_C": -0.355}]}, "magnetoresistance": {"about": "The rise of the resistivity in a field, in % and to no finer than 0.001, for equal paths. It depends only on the field times the path. A mean is over fields and currents along x, y and z. These values have no lab check.", "transverse_mean": {"r²SCAN": {"100 T nm": 1.6, "1000 T nm": 38.0}, "PBEsol": {"100 T nm": 1.5, "1000 T nm": 39.0}, "LAK": {"100 T nm": 1.5, "1000 T nm": 37.0}, "HSE06": {"100 T nm": 1.5, "1000 T nm": 37.0}, "r²SCAN with spin–orbit coupling": {"100 T nm": 1.7, "1000 T nm": 42.0}}, "longitudinal_mean": {"r²SCAN": {"100 T nm": 0.48, "1000 T nm": 9.5}, "PBEsol": {"100 T nm": 0.51, "1000 T nm": 10.0}, "LAK": {"100 T nm": 0.44, "1000 T nm": 9.4}, "HSE06": {"100 T nm": 0.47, "1000 T nm": 9.9}, "r²SCAN with spin–orbit coupling": {"100 T nm": 0.37, "1000 T nm": 8.1}}, "in_r²SCAN_at_100_T_nm": {"field along x": {"current along x": 0.26, "current along y": 1.5, "current along z": 2.2}, "field along y": {"current along x": 0.67, "current along y": 0.67, "current along z": 3.7}, "field along z": {"current along x": 0.3, "current along y": 0.89, "current along z": 0.53}}}, "Fermi_surface": {"r²SCAN": {"rho_lambda_1e-16_ohm_m2": {"along a": 15.5, "along b": 29.9, "along c": 19.7, "mean": 20.2}, "mean_speed_1e5_m_s": 6.71, "ballistic_conductance_1e15_S_m2": {"(001)": 0.367, "(100)": 0.433, "(010)": 0.272, "(110)": 0.416, "(101)": 0.424, "(011)": 0.35, "(111)": 0.413}}, "PBEsol": {"rho_lambda_1e-16_ohm_m2": {"along a": 15.6, "along b": 27.5, "along c": 19.8, "mean": 19.9}, "mean_speed_1e5_m_s": 6.25, "ballistic_conductance_1e15_S_m2": {"(001)": 0.37, "(100)": 0.434, "(010)": 0.29, "(110)": 0.42, "(101)": 0.424, "(011)": 0.357, "(111)": 0.415}}, "LAK": {"rho_lambda_1e-16_ohm_m2": {"along a": 15.2, "along b": 31.2, "along c": 21.2, "mean": 20.7}, "mean_speed_1e5_m_s": 6.85, "ballistic_conductance_1e15_S_m2": {"(001)": 0.348, "(100)": 0.437, "(010)": 0.261, "(110)": 0.417, "(101)": 0.422, "(011)": 0.332, "(111)": 0.41}}, "HSE06": {"rho_lambda_1e-16_ohm_m2": {"along a": 15.4, "along b": 28.8, "along c": 20.0, "mean": 20.0}, "mean_speed_1e5_m_s": 7.56, "ballistic_conductance_1e15_S_m2": {"(001)": 0.365, "(100)": 0.438, "(010)": 0.276, "(110)": 0.421, "(101)": 0.425, "(011)": 0.35, "(111)": 0.415}}, "r²SCAN with spin–orbit coupling": {"rho_lambda_1e-16_ohm_m2": {"along a": 15.5, "along b": 29.7, "along c": 22.4, "mean": 21.0}, "mean_speed_1e5_m_s": 6.05, "ballistic_conductance_1e15_S_m2": {"(001)": 0.327, "(100)": 0.427, "(010)": 0.272, "(110)": 0.409, "(101)": 0.415, "(011)": 0.325, "(111)": 0.402}}}, "at_0_K": {"Hall_coefficient_1e-10_m3_C": {"r²SCAN": {"equal_mean_free_paths": {"field along a": 0.932, "field along b": 9.0, "field along c": 2.52, "mean": 4.15}, "equal_relaxation_times": {"field along a": 4.9, "field along b": 5.7, "field along c": 3.36, "mean": 4.65}}}, "largest_change_of_a_component_with_finer_meshes_and_sheets_in_r²SCAN": {"equal_mean_free_paths": {"1e-10_m3_C": 0.01, "percent_of_the_largest_component": 0.1}, "equal_relaxation_times": {"1e-10_m3_C": 0.01, "percent_of_the_largest_component": 0.2}}}, "copper_calculated_likewise": {"Hall_coefficient_at_295_K_1e-10_m3_C": {"with_the_phonons'_scattering": {"r²SCAN": -0.399, "PBEsol": -0.389, "RPBE": -0.477}, "equal_mean_free_paths": {"r²SCAN": -0.357, "PBEsol": -0.358, "LAK": -0.35, "HSE06": -0.375}, "equal_relaxation_times": {"r²SCAN": -0.452, "PBEsol": -0.453, "LAK": -0.444, "HSE06": -0.472}}, "transverse_magnetoresistance_at_100_T_nm_percent": {"r²SCAN": 0.027, "PBEsol": 0.027, "LAK": 0.027, "HSE06": 0.028}}, "structure_in_r²SCAN": {"conventional_cell": {"lengths_A": [4.3265, 10.8561, 7.5773], "angles_deg": [90.0, 90.0, 90.0]}, "primitive_vectors_A": [[2.1632, -5.428, 0.0], [2.1632, 5.428, 0.0], [0.0, 0.0, 7.5773]], "fractional_sites": [["Ca", 0.9324, 0.0676, 0.25], ["Ca", 0.0676, 0.9324, 0.75], ["Ir", 0.2117, 0.7883, 0.25], ["Ir", 0.7883, 0.2117, 0.75], ["Sn", 0.6451, 0.3549, 0.0468], ["Sn", 0.3549, 0.6451, 0.5468], ["Sn", 0.6451, 0.3549, 0.4532], ["Sn", 0.3549, 0.6451, 0.9532]]}, "notes_on_the_results": {"doubts": ["In HSE06 the program warned of a possible lower state, with a gap or unpaired spins, though true metals can get that warning too. None was searched for."]}, "run_times": ["r²SCAN relaxation of the crystal, with a search for lower electronic states, in our DFT code (8 atoms): 342 s on 32 vCPUs (Intel Xeon).", "r²SCAN Fermi sheets at 295 K, with their orbits in a magnetic field, in our DFT code (8 atoms): 267 s on 16 vCPUs (Intel Xeon).", "r²SCAN Fermi sheets at 0 K, with their orbits in a magnetic field, in our DFT code, 2 runs (8 atoms): 104 to 160 s each on 16 vCPUs (Intel Xeon).", "PBEsol Fermi sheets at 295 K, with their orbits in a magnetic field, in our DFT code (8 atoms): 102 s on 16 vCPUs (Intel Xeon).", "LAK Fermi sheets at 295 K, with their orbits in a magnetic field, in our DFT code (8 atoms): 104 s on 16 vCPUs (AMD EPYC).", "HSE06 Fermi sheets at 295 K, with their orbits in a magnetic field, in our DFT code (8 atoms): 223 s on 16 vCPUs (Intel Xeon).", "r²SCAN with spin–orbit coupling Fermi sheets at 295 K, with their orbits in a magnetic field, in our DFT code, in which at least one calculation stopped for want of memory: 182 s on 16 vCPUs (AMD EPYC).", "r²SCAN with spin–orbit coupling Fermi sheets at 295 K, with their orbits in a magnetic field, in our DFT code (8 atoms): 195 s on 16 vCPUs (Intel Xeon).", "r²SCAN with spin–orbit coupling Fermi sheets at 295 K, for the sum over their triangles, in our DFT code (8 atoms): 146 s on 16 vCPUs (AMD EPYC)."]}